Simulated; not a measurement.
{"formula": "Zr6CoBi2", "space_group": "P-62m", "property": "Bader charges", "method": {"name": "r²SCAN, with Bader's analysis of the density", "program": "our DFT code", "known_error": "In our tests on over 100 crystals, our DFT code's and VASP's mean charges of an element differed by 0.01 e in the median, and by about 0.3 e at most, in perchlorates, where our DFT code's match a calculation with all the electrons."}, "notes": ["Sites are numbered by element in the order of the structure's list, and are given only where an element's atoms differ by 0.05 e or more.", "A Bader charge is not an oxidation state: in a salt it's usually smaller, and in an alloy it also counts how the atoms share the space.", "Our own script averages the atoms' charges, and gives any maximum of the density on a bond between two like atoms of a non-metal or metalloid to those atoms.", "Electrons between the atoms, as in an electride, count as an atom's unless the density has a maximum there.", "The values leave out spin–orbit coupling."], "structure": {"cell": {"a": 7.912, "c": 3.661}, "sites": [["Zr", "3f", 0.3941, 0, 0], ["Zr", "3g", 0.7654, 0, 0.5], ["Co", "1a", 0, 0, 0], ["Bi", "2d", "1/3", "2/3", 0.5]], "relaxed_in": "r²SCAN", "starting_structure": "a calculated one from the Materials Project"}, "values": {"mean_charges_e": {"Zr": 0.94, "Co": -2.25, "Bi": -1.68}, "charges_of_unlike_sites_e": {"Zr1": 0.9, "Zr2": 0.97}, "mean_basin_volumes_Å3": {"Zr": 18.6, "Co": 22.5, "Bi": 32.1}}, "ground_state": {"method": "r²SCAN", "program": "our DFT code", "energy_above_hull_meV_per_atom": 0, "magnetic_order": "none"}, "run_times": {"this_property": ["Our DFT code, r²SCAN single point with Bader charges (9 atoms, 686 k-points): 61 s on 4 vCPUs (AMD EPYC)."]}}